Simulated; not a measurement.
{"material": "Hf0.5Zr0.5O2 with Gd on 12.5% of the cation sites, Ti on 6.25% of the cation sites and compensating vacancies on 3.12% of the O sites, stress-free", "series": ["Hf0.5Zr0.5O2 with 4 X on cation sites, 2 Ti on cation sites and 2 anion vacancies, in a cell of 32 formula units, stress-free: the element X changes", "Hf0.5Zr0.5O2 with 4 Gd on cation sites, 2 X on cation sites and 2 anion vacancies, in a cell of 32 formula units, stress-free: the element X changes", "Hf0.5Zr0.5O2 with 2n Gd on cation sites, n Ti on cation sites and n anion vacancies, in a cell of 32 formula units, stress-free: the number n changes", "Fluorite oxides with 4 Gd on cation sites, 2 Ti on cation sites and 2 anion vacancies, in a cell of 32 formula units, stress-free: the host changes"], "method": "Plane-wave PAW DFT in our DFT code, with static nuclei, in a neutral periodic cell of 32 formula units, Hf13Zr13Gd4Ti2O62. Structures were searched with the learned potential PET-MAD, which also proposed the steps, and relaxed on r²SCAN+rVV10's forces at the k-point (¼, ¼, ¼). Values in r²SCAN, PBEsol and LDA are each relaxed again in that functional, on its own lattice, and HSE06's are single points on the r²SCAN+rVV10 structures. Energies, gaps and charges are taken on four k-points that include Γ, after a search for lower electronic states, which also tries spin in the main method, and in the others if the gap is narrow. A gap is between the last filled and the first empty level there, a defect's included. The smooth cutoff is centred at 570 eV, or 510 eV in HSE06. The cell's edges are free and its angles held. The polar phase's long axis is a, its polar and spacer layers alternate along b, and its polar axis is c. Space groups are those of the pure oxides. The starting state was tested for a plateau by relaxing its atoms further, towards 0.001 eV/Å, and then its cell if they moved, and any fall of over 0.5 meV per formula unit was kept. The reversed states and any minimum on a route weren't tested so. The cations are in one fixed quasi-random arrangement. The 4f shell of Gd is held in the core. Coordinations are Hoppe's effective ones, with their weighted bond lengths. The dopants' and vacancies' sites aren't searched again in the reversed state, so it can differ in energy. Uniform reversal is a climbing elastic band on which the rows of anions along c are held in step, as is the ions' net shift along a and b. The atoms are otherwise free. A barrier is its top over the starting state. That top wasn't tested for a second unstable direction, so a lower way may lie beside it. The polarisation is half the charge that a reversal moves along c, by Berry phases. Those phases, and the images' and the reversed state's energies, are at (¼, ¼, ¼). The steepest slope is the field along c at which the band's own path would run downhill throughout. Nothing is relaxed in a field, so it only estimates the intrinsic coercive field. Real films switch by nuclei and moving walls, at lower fields. The free path holds no atoms, and its barrier depends on the cell's size. It was searched with PET-MAD, on which its way between the saddles rests. The other methods have only the saddle that is highest in the main one.", "known_errors": ["The checks against measurements give mean differences, for r²SCAN+rVV10 unless another method is named. Our marks were set beforehand. A value's is in brackets, and changes between compositions or stresses have to be within 50% of their size, with 80% going the right way.", "The polarisation by the tetragonal route, against spontaneous ones inferred from Y-doped HfO2 films: 12% off on 3 values (mark 20%). This met our marks.", "That polarisation, against √3 times the remanent one of (111) HfO2 films with Ce, Y or Zr: 2.1 times as large on 5 values (mark 20%); the changes are 46% off; 2 of 2 go the right way. This missed our marks. A remanent value counts only the part of a film that is polar and switches.", "The steepest slope of a uniform reversal's energy against its polarisation, on the route where it's least, against the coercive fields along c of (111) HfO2 films with Ce, Y or Zr: 7.7 times as large on 5 values (mark 50%). This missed our marks. Films switch by nuclei and moving walls.", "Barriers have no measured values. Other dopants weren't checked, nor the effects of vacancies or strain.", "VASP's r²SCAN+rVV10 differs by 4% on 22 barriers (of 74 meV per formula unit on average).", "In undoped crystals, on 24 barriers (of 106 meV per formula unit on average), the differences from the RPA are 5% for r²SCAN+rVV10, 7% for r²SCAN, 5% for PBEsol, 9% for LDA and 12% for HSE06.", "The free path is searched twice, the second time harder, and the lower sound one is kept. ", "Our DFT code warns that the Berry phases' mesh is coarse, but 2×2×4 k-points changed 15 polarisations by 0.3% at most.", "Another quasi-random arrangement of the dopants changed 48 uniform barriers by 11% on average, and 37 meV per formula unit at most."], "doubts": ["Some of these results are doubtful; see the notes after them."], "starting_state": {"r²SCAN+rVV10": {"a_b_c_A": [5.223, 5.099, 5.105], "volume_per_cation_site_A3": 33.99, "by_element": {"Gd": {"coordination": 7.0, "bond_A": 2.32, "bader_charge_e": 2.21}, "Hf": {"coordination": 6.6, "bond_A": 2.129, "bader_charge_e": 2.72}, "Zr": {"coordination": 6.5, "bond_A": 2.142, "bader_charge_e": 2.68}, "Ti": {"coordination": 5.4, "bond_A": 1.957, "bader_charge_e": 2.33}, "O": {"coordination": 3.3, "bond_A": 2.132, "bader_charge_e": -1.35}}, "mean_anion_shifts_from_fluorite_A": {"tetragonal_along_a": 0.268, "polar_along_c": 0.215, "antipolar_along_c": 0.2}}, "gap_eV": {"r²SCAN+rVV10": 3.38, "HSE06": 4.58}}, "uniform_reversal": {"by the tetragonal structure": {"motion": "The threefold oxygens go back through their fluorite sites, and the same layers end polar.", "no_band_to_a_reversed_state": "In r²SCAN+rVV10 the reversed state distorted past our own limits for counting it as that phase, or changed its variant. It ended 0.36 Å rms from the pure polar phase, with 7 atoms over 0.7 Å from its sites, and 43% of the way to the antipolar phase.", "r²SCAN+rVV10": {"tetragonal_minimum": "a distorted one, in which only 67% of the Hf and Zr that could have eight bonds keep them", "anions'_mean_travel_against_the_cations_A": 0.174, "effective_charge_of_an_anion_over_that_travel_e": -1.93, "images": {"charge_switched_uC_per_cm2": [0.0, 4.0, 8.4, 14.5, 20.9, 26.9, 30.7], "energy_meV_per_formula_unit": [0.0, 7.9, 23.5, 32.0, 25.2, 11.1, 3.1], "largest_force_left_eV_per_A": 0.07}}, "top": {"r²SCAN+rVV10": {"a_b_c_A": [5.181, 5.11, 5.128], "volume_per_cation_site_A3": 33.95, "by_element": {"Gd": {"coordination": 7.5, "bond_A": 2.339, "bader_charge_e": 2.22}, "Hf": {"coordination": 6.3, "bond_A": 2.117, "bader_charge_e": 2.72}, "Zr": {"coordination": 6.6, "bond_A": 2.15, "bader_charge_e": 2.69}, "Ti": {"coordination": 5.0, "bond_A": 1.927, "bader_charge_e": 2.32}, "O": {"coordination": 3.2, "bond_A": 2.129, "bader_charge_e": -1.35}}, "mean_anion_shifts_from_fluorite_A": {"tetragonal_along_a": 0.209, "polar_along_c": 0.124, "antipolar_along_c": 0.077}}, "gap_eV": {"r²SCAN+rVV10": 3.17, "HSE06": 4.4}}}, "with the layers changing roles": {"motion": "The spacer layers turn polar as the polar ones turn into spacers. Halfway is the Pbcn structure, or the tetragonal one where the antipolar shift vanishes.", "no_band_to_a_reversed_state": "In r²SCAN+rVV10 the reversed state relaxed to a structure nearer to the tetragonal phase. It ended 0.26 Å rms from the pure tetragonal phase, with 0 atoms over 0.7 Å from its sites, and 20% of the way to the antipolar phase."}, "across the cation planes": {"motion": "The threefold oxygens go on through a plane of cations, by the Pbcm structure. That moves charge the opposite way to the other two routes.", "barrier_meV_per_formula_unit": {"r²SCAN+rVV10": 142.8, "r²SCAN": 144.5, "PBEsol": 139.0, "LDA": 147.7, "HSE06": 154.1}, "polarisation_uC_per_cm2": {"r²SCAN+rVV10": 69.9, "r²SCAN": 70.4, "PBEsol": 69.9, "LDA": 70.6}, "steepest_slope_as_a_field_there_and_back_MV_per_cm": {"r²SCAN+rVV10": [15.9, 22.1], "r²SCAN": [15.6, 22.2], "PBEsol": [15.7, 22.2], "LDA": [17.3, 22.8]}, "reversed_state's_energy_meV_per_formula_unit": {"r²SCAN+rVV10": 45.1, "r²SCAN": 42.0, "PBEsol": 39.9, "LDA": 44.6}, "r²SCAN+rVV10": {"anions'_mean_travel_against_the_cations_A": 0.764, "effective_charge_of_an_anion_over_that_travel_e": -2.0, "images": {"charge_switched_uC_per_cm2": [0.0, 6.1, 12.7, 23.5, 36.7, 50.9, 66.2, 81.1, 93.2, 105.2, 118.4, 130.6, 136.0, 139.8], "energy_meV_per_formula_unit": [0.0, 15.0, 34.2, 57.3, 97.3, 125.0, 138.4, 143.0, 139.9, 127.4, 105.0, 83.0, 61.9, 45.1], "largest_force_left_eV_per_A": 0.04}}, "top": {"r²SCAN+rVV10": {"a_b_c_A": [5.266, 5.035, 5.12], "volume_per_cation_site_A3": 33.94, "by_element": {"Gd": {"coordination": 6.8, "bond_A": 2.32, "bader_charge_e": 2.2}, "Hf": {"coordination": 6.1, "bond_A": 2.108, "bader_charge_e": 2.71}, "Zr": {"coordination": 6.1, "bond_A": 2.133, "bader_charge_e": 2.67}, "Ti": {"coordination": 4.6, "bond_A": 1.889, "bader_charge_e": 2.28}, "O": {"coordination": 3.0, "bond_A": 2.103, "bader_charge_e": -1.34}}, "mean_anion_shifts_from_fluorite_A": {"tetragonal_along_a": 0.31, "polar_along_c": 0.653, "antipolar_along_c": 0.648}}, "gap_eV": {"r²SCAN+rVV10": 3.34, "HSE06": 4.65}}}}, "lowest_free_path_found": {"search": "PET-MAD relaxed 2 paths, towards 1 reversed state. The one that was kept, by its r²SCAN+rVV10 top, began as the route across the cation planes, taken by single rows of oxygen. It has 8 high summits in PET-MAD, of which r²SCAN+rVV10 refined 1.", "barrier_meV_per_formula_unit": {"r²SCAN+rVV10": 62.4, "r²SCAN": 59.0, "PBEsol": 57.6, "LDA": 64.8, "HSE06": 59.7}, "r²SCAN+rVV10": {"barrier_eV_per_cell": 2.0, "barrier_over_the_lowest_uniform_one": 0.44, "rows_of_oxygen_at_the_top": {"under a fifth of the way": 0, "on their way": 1, "over four fifths of the way": 7}}, "top": {"r²SCAN+rVV10": {"a_b_c_A": [5.275, 5.084, 5.111], "volume_per_cation_site_A3": 34.26, "by_element": {"Gd": {"coordination": 6.8, "bond_A": 2.303, "bader_charge_e": 2.21}, "Hf": {"coordination": 6.5, "bond_A": 2.124, "bader_charge_e": 2.72}, "Zr": {"coordination": 6.4, "bond_A": 2.135, "bader_charge_e": 2.68}, "Ti": {"coordination": 5.0, "bond_A": 1.947, "bader_charge_e": 2.32}, "O": {"coordination": 3.2, "bond_A": 2.123, "bader_charge_e": -1.35}}, "mean_anion_shifts_from_fluorite_A": {"tetragonal_along_a": 0.199, "polar_along_c": 0.955, "antipolar_along_c": 0.956}}, "gap_eV": {"r²SCAN+rVV10": 3.47, "HSE06": 4.74}}}, "changes": {"from": "Hf0.5Zr0.5O2, stress-free", "the barrier to uniform reversal across the cation planes, in meV per formula unit": {"r²SCAN+rVV10": -5.4, "r²SCAN": -17.3, "PBEsol": -13.4, "LDA": -0.6, "HSE06": -27.4, "methods_agree_on_the_sign": "too close to tell"}, "the barrier on the lowest free path found, in meV per formula unit": {"methods_agree_on_the_sign": "no"}, "the polarisation that reverses across the cation planes, in μC/cm²": {"r²SCAN+rVV10": 2.6, "r²SCAN": 1.9, "PBEsol": 2.9, "LDA": 3.9, "methods_agree_on_the_sign": "yes"}}, "r²SCAN+rVV10_structure_at_the_top_across_the_cation_planes": {"cell_A": [[10.532, 0.0, 0.0], [0.0, 10.071, 0.0], [0.0, 0.0, 10.24]], "fractional_positions": {"Gd": "0.0099 0.0041 0.9801; 0.5111 0.4985 0.4735; 0.4873 0.7480 0.7245; 0.7297 0.4923 0.2250", "Hf": "0.0234 0.0119 0.4803; 0.9963 0.2375 0.7354; 0.0191 0.5085 0.4778; 0.9819 0.7396 0.2116; 0.2689 0.2377 0.4931; 0.2658 0.7353 0.4708; 0.4833 0.2394 0.7216; 0.5073 0.5159 0.9708; 0.4843 0.7397 0.2227; 0.7361 0.0256 0.7303; 0.7683 0.2468 0.9846; 0.7690 0.2241 0.4638; 0.7613 0.7370 0.9868", "Zr": "0.0021 0.2354 0.2357; 0.9968 0.5210 0.9593; 0.9808 0.7505 0.7066; 0.2375 0.0100 0.2125; 0.2353 0.0063 0.7229; 0.2644 0.2404 0.9589; 0.2271 0.5078 0.7134; 0.2646 0.7411 0.9615; 0.5193 0.0093 0.9652; 0.5143 0.0144 0.4638; 0.7348 0.0024 0.2181; 0.7392 0.5295 0.7234; 0.7655 0.7386 0.4606", "Ti": "0.2311 0.5512 0.2239; 0.4981 0.2079 0.2209", "O": "0.1307 0.1618 0.1013; 0.1402 0.1368 0.3562; 0.1242 0.1530 0.6000; 0.1274 0.1458 0.8438; 0.1556 0.3961 0.2397; 0.2017 0.4231 0.5011; 0.0380 0.4230 0.6807; 0.1476 0.4008 0.9367; 0.1228 0.6375 0.0976; 0.1242 0.6483 0.3458; 0.1215 0.6562 0.5938; 0.1124 0.6472 0.8439; 0.0574 0.9242 0.2240; 0.1919 0.9180 0.4917; 0.0460 0.9357 0.7144; 0.2079 0.9260 0.9931; 0.3773 0.1221 0.0994; 0.3795 0.1185 0.3444; 0.3757 0.0823 0.6025; 0.3733 0.1005 0.8491; 0.4486 0.2992 0.5214; 0.2990 0.3184 0.7197; 0.4281 0.3389 0.9401; 0.3678 0.5979 0.0969; 0.3656 0.6063 0.3412; 0.3607 0.6079 0.5982; 0.3660 0.5887 0.8463; 0.3039 0.8256 0.2255; 0.4399 0.8332 0.4725; 0.2868 0.8237 0.7507; 0.4462 0.8226 0.9680; 0.6222 0.1497 0.1003; 0.6312 0.1514 0.3404; 0.6330 0.1421 0.5972; 0.6299 0.1658 0.8548; 0.5073 0.3798 0.2434; 0.7082 0.4054 0.4500; 0.5898 0.4073 0.7230; 0.6657 0.4109 0.0182; 0.6120 0.6519 0.0959; 0.6194 0.6564 0.3420; 0.6392 0.6457 0.5937; 0.6310 0.6375 0.8531; 0.5470 0.9298 0.2221; 0.6902 0.9255 0.4500; 0.5620 0.9479 0.7620; 0.7010 0.9269 0.9945; 0.8673 0.1117 0.1031; 0.8799 0.0976 0.3439; 0.8809 0.1302 0.6012; 0.8692 0.1190 0.8454; 0.8841 0.3545 0.1405; 0.9465 0.3294 0.4237; 0.8766 0.3699 0.8624; 0.8691 0.6007 0.0959; 0.8880 0.6067 0.3482; 0.8768 0.6010 0.5936; 0.8690 0.6289 0.8436; 0.8028 0.8191 0.2250; 0.9398 0.8350 0.4839; 0.8018 0.8417 0.7115; 0.9442 0.8061 0.0031"}}, "notes_on_the_results": {"doubts": ["The cell that is listed as the polar phase is strongly distorted, and lies 26% of the way to the antipolar phase. The other energies count from it."]}, "run_times": ["tighter r²SCAN+rVV10 relaxations of the phases in our DFT code, 12 runs (94 atoms): 55 to 452 s each on 8 vCPUs (AMD EPYC, Intel Xeon).", "one route's r²SCAN+rVV10 relaxations and elastic bands in our DFT code, with starts and steps from PET-MAD, 3 runs (94 atoms): 1,508 to 2,143 s each on 8 vCPUs (AMD EPYC, Intel Xeon).", "a search for paths with PET-MAD, and its r²SCAN+rVV10 saddles in our DFT code, 2 runs (94 atoms): 753 to 799 s each on 16 vCPUs (AMD EPYC, Intel Xeon).", "r²SCAN+rVV10 single points in our DFT code, with a search for lower electronic states and Bader charges (94 atoms): 1,622 s on 8 vCPUs (Intel Xeon).", "the phases, bands and saddle relaxed again in r²SCAN, in our DFT code, with steps from PET-MAD (94 atoms): 1,043 s on 8 vCPUs (Intel Xeon).", "tighter r²SCAN relaxations of the phases in our DFT code (94 atoms): 295 s on 8 vCPUs (AMD EPYC).", "r²SCAN single points in our DFT code, with a search for lower electronic states (94 atoms): 574 s on 8 vCPUs (Intel Xeon).", "the phases, bands and saddle relaxed again in PBEsol, in our DFT code, with steps from PET-MAD (94 atoms): 1,316 s on 8 vCPUs (Intel Xeon).", "tighter PBEsol relaxations of the phases in our DFT code (94 atoms): 232 s on 8 vCPUs (Intel Xeon).", "PBEsol single points in our DFT code, with a search for lower electronic states (94 atoms): 273 s on 8 vCPUs (AMD EPYC).", "the phases, bands and saddle relaxed again in LDA, in our DFT code, with steps from PET-MAD (94 atoms): 799 s on 8 vCPUs (Intel Xeon).", "tighter LDA relaxations of the phases in our DFT code (94 atoms): 317 s on 8 vCPUs (Intel Xeon).", "LDA single points in our DFT code, with a search for lower electronic states (94 atoms): 617 s on 8 vCPUs (Intel Xeon).", "HSE06 single points in our DFT code, with a search for lower electronic states (94 atoms): 4,065 s on 16 vCPUs (Intel Xeon).", "r²SCAN+rVV10 single points in our DFT code, with a search for lower electronic states and Berry phases (94 atoms): 1,055 s on 8 vCPUs (Intel Xeon).", "r²SCAN single points in our DFT code, with a search for lower electronic states and Berry phases (94 atoms): 879 s on 8 vCPUs (AMD EPYC).", "PBEsol single points in our DFT code, with a search for lower electronic states and Berry phases (94 atoms): 447 s on 8 vCPUs (Intel Xeon).", "LDA single points in our DFT code, with a search for lower electronic states and Berry phases (94 atoms): 544 s on 8 vCPUs (Intel Xeon).", "r²SCAN+rVV10 single points in our DFT code, with a search for lower electronic states, 2 runs (94 atoms): 215 to 358 s each on 8 vCPUs (Intel Xeon)."]}